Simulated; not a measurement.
{"formula": "LaScSn", "space_group": "P4/nmm", "property": "electric field gradients and quadrupole couplings", "method": {"name": "r²SCAN", "program": "dft", "known_error": "In our tests on 74 crystals, none a known magnet or with a U, 83 quadrupole couplings lay typically 10% from the measured ones, but small ones can be far off, and in four salts with nearly degenerate d orbitals Fe's Mössbauer splittings were mostly 1.6 to 3 times too large."}, "notes": ["The gradients are for atoms at rest. Vzz is the tensor's principal value of largest size. A coupling is the size of eQVzz/h, for the isotope's tabulated quadrupole moment Q (Stone, IAEA, INDC(NDS)-0833, 2021).", "Spin–orbit coupling is left out, which can move the gradients at and beside Sn. In our tests it moved some heavy elements' by next to nothing, and Bi's in Bi₂Se₃ by over half.", "The gradients are those of the magnetic state, whose order, uneven filling of the orbitals or slight distortion can give a site a gradient or an asymmetry that the structure's symmetry forbids. Where it makes a site's atoms differ, the largest is given. An NQR line leaves out the hyperfine field of that order, which would split it.", "The remaining notes are on the crystal's structure and ground state.", "r²SCAN can give a metal moments that are too large, or that the real one lacks, and can choose the wrong order."], "caution": "Some of these results are doubtful; see the notes after them.", "values": {"sites": {"La": {"Vzz_1e21_V_per_m2": 1.7, "asymmetry": 0.0, "isotope": "139La", "quadrupole_coupling_size_MHz": 8.47, "highest_NQR_line_MHz": 1.81}, "Sc": {"Vzz_1e21_V_per_m2": 0.03}, "Sn": {"Vzz_1e21_V_per_m2": 1.39, "asymmetry": 0.0}}}, "structure": {"origin_choice": 2, "cell": {"a": 4.603, "c": 8.402}, "sites": [["La", "2c", 0.25, 0.25, 0.3529], ["Sc", "2a", 0.75, 0.25, 0], ["Sn", "2c", 0.25, 0.25, 0.7612]], "relaxed_in": "r²SCAN", "starting_structure": "a calculated one from the Open Quantum Materials Database"}, "ground_state": {"method": "r²SCAN", "program": "dft", "energy_above_hull_meV_per_atom": 0, "magnetic_order": "ferromagnetic"}, "notes_on_the_results": {"notes": ["At La and Sn, a coarser mesh of k-points may change the gradient by up to a quarter, or by 0.04 × 10²¹ V/m² where it is small.", "At Sc the asymmetry comes out as 0.00, with Vzz along c, and 45Sc's coupling and highest NQR line as 0.173 and 0.037 MHz. Only Vzz is given as a value, and it shows only that the gradient is near zero, since in a metal so small a one may be mostly the k-mesh's noise."]}, "run_times": {"this_property": ["r²SCAN single point with electric field gradients, 2 runs (6 atoms, spin-polarised): 30 s (1,000 k-points) and 75 s (2,250 k-points) on 16 vCPUs (AMD EPYC)."]}}